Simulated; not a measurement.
{"formula": "BaGa4O7", "space_group": "Pmn2_1", "property": "point defect", "of": {"defect": "K on Ba's site"}, "method": {"name": "r²SCAN supercell at one k-point, searched from several starting structures in PBEsol, relaxed in VASP, given its energies by single points in our DFT code, corrected for its size, and set against HSE06's band edges", "program": "VASP 6.6.1 for the supercells' structures, with our DFT code for their energies, our DFT code for the band edges and the permittivity, and pydefect 0.10.1 for the correction", "known_error": "Twenty-four acceptors' levels were 0.26 eV from measured ones on average, and mostly too deep, and localised holes were up to 0.8 eV too deep; formation energies were 0.5 eV off for Schottky and Frenkel pairs, nearly all in halides, and a like calculation of neutral oxygen vacancies was 0.8 eV off. All those tests but the oxygen vacancies' had VASP's energies for the supercells, and not our DFT code's. The cells weren't relaxed again in our DFT code, which would usually change the energies only slightly. A capture's relaxation and emission peak are more sensitive to that."}, "notes": ["Charges from +1 to −1 were calculated, in a supercell of 96 atoms whose images lie 10.5 Å apart. There, at one mean-value k-point, away from Γ, VASP relaxed ten defect structures with PBEsol, and then, with r²SCAN, the best at each charge that the defect held. A relaxation stops, often at its first step in the second functional, once it is predicted to gain under 4 meV more in the first or 8 meV in the second, and that gain is counted. One that runs out of steps may have up to 50 meV left. The size correction (after Kumagai and Oba) uses a static permittivity of 10.8 to 15.2 by axis.", "The remaining notes are on the crystal's structure and ground state.", "The gap in r²SCAN is typically 20 to 30% too narrow, by our tests."], "caution": "Some of these results are doubtful; see the notes after them.", "values": {"host_band_gap_eV": 4.58, "stable_charges": [0, -1], "further_charges_may_be_stable": true, "transition_levels": [{"charges": "0/-1", "above_valence_band_eV": 1.38, "below_conduction_band_eV": 3.2, "kind": "hole localised at the defect"}], "formation_energy_with_fermi_level_at_valence_band_top_eV": {"0": 1.84, "-1": 3.23}, "formation_energy_with_fermi_level_in_mid_gap_eV": 0.94, "growth_for_these_energies": {"favours_the_defect": "most", "chemical_potentials_from_elements_at_0_K_eV": {"K": -2.54, "Ba": -5.72}, "in_equilibrium_with": ["the phases into which the crystal would decompose, in its place", "O₂ gas at 1000 K and 1 bar", "solid Ba₂Ga₆O₁₁ from the Materials Project", "solid BaGa₁₂O₁₉ from the Materials Project", "solid KGa₁₁O₁₇ (structure by analogy)"]}, "unpaired_electrons": {"0": 1, "-1": 0}, "capture_of_a_carrier": {"charge_before": 0, "captures": "electron", "zero_phonon_line_eV": 3.2, "relaxation_energy_eV": 1.16, "mean_phonon_energy_meV": 54, "huang_rhys_factor": 21.6, "classical_barrier_to_nonradiative_capture_eV": 0.89, "emission_peak_if_radiative_eV": 2.04, "emission_width_at_300_K_eV": 0.67}}, "structure": {"cell": {"a": 13.109, "b": 5.237, "c": 4.985}, "sites": [["Ba", "2a", 0, 0.1772, 0], ["Ga", "4b", 0.1172, 0.6782, 0.4955], ["Ga", "4b", 0.249, 0.1871, 0.4841], ["O", "2a", 0, 0.8244, 0.3799], ["O", "4b", 0.1265, 0.7232, 0.8597], ["O", "4b", 0.1282, 0.3399, 0.4109], ["O", "4b", 0.2319, 0.8505, 0.3551]], "relaxed_in": "r²SCAN", "starting_structure": "a calculated one from the Alexandria database"}, "ground_state": {"method": "r²SCAN", "program": "our DFT code", "energy_above_hull_meV_per_atom": 37, "magnetic_order": "none"}, "notes_on_the_results": {"notes": ["Aligned by the mean electrostatic potential, HSE06's valence-band top lies 0.78 eV below r²SCAN's, and its conduction-band bottom 0.35 eV above r²SCAN's, whose gap is 3.45 eV with the supercell's settings. Unless it is said below, a deep level stays put while those edges move, so its depth changes by that edge's shift.", "The formation energies and levels are from single points in our DFT code with r²SCAN, at the same k-point, on the structures that VASP relaxed: the perfect cell's and the defect's at charges of +1, 0 and −1, and also as the trapped hole distorts it. The elements' energies are our DFT code's too, as the chemical potentials are. The structures, the spins, the orbitals that decide which states count and the relaxation that follows a capture are VASP's. So are r²SCAN's own gap and band edges above, and the energy by which the perfect crystal traps a carrier, which therefore compares only roughly with the energies here.", "At the level (0/−1) the hole is localised on a single O (one with 1 Ba, 2 Ga and 1 K neighbours). Its energy is taken from the orbital that it empties, in the distorted cell with that orbital filled, since r²SCAN would spread it out, and moves with the valence-band top from r²SCAN to HSE06. It isn't known whether the defect can turn positive, since no starting structure put a second hole into the first one's distortion.", "At a charge of −1, it has 4 O at 2.73 to 3.32 Å, where Ba had 6 O at 2.65 to 3.38 Å (of which 2 O are now 3.35 Å away). At a charge of 0 the defect has the localised hole. 82% of its orbital is on one O. The O's 2 bonds to Ga, of 1.80 Å, lengthen by 0.10 Å, its bond to K, of 2.73 Å, lengthens by 0.24 Å, and its bond to Ba, of 3.40 Å, lengthens by 0.40 Å. The O moves 0.23 Å relative to those neighbours.", "These energies put the crystal 31 meV per atom above its competing phases of other formulas, so it is taken as level with them, which narrows the chemical potentials' range or fixes them.", "At a charge of 0 the defect can capture an electron from the conduction-band bottom, which frees 3.20 eV. The atoms then move, by 4.9 amu^½ Å in mass-weighted distance, and give 1.16 eV to phonons, so the emission peaks at 2.04 eV. Of that relaxation, 0.35 eV is the correction for the cell's size, mostly for the ions' polarisation beyond it. The motion and its forces are only those within the cell. By the forces that set off that motion, the phonons' mean energy is 54 meV, and so the Huang–Rhys factor is 22. That makes the band 0.59 eV wide at half its height in the cold, and 0.67 eV at 300 K. The two states' parabolas cross 0.89 eV up, which is the classical barrier to capture without light. Any error in HSE06's gap passes into these energies. Stiff modes rule the phonons' mean energy, so the Huang–Rhys factor is a lower bound. In our tests in GaN, this method's emission peaks were 0.15 to 0.9 eV too low.", "By this method a hole also traps itself in the perfect crystal, by 0.92 eV, so no more than the rest of its depth binds it to the defect.", "With the Fermi level at the valence-band top, the formation energy is 3.06 eV at a charge of +1. By these runs that charge is never stable, and in a larger cell the defect may not keep it.", "O₂ is taken as no richer than at 1000 K and 1 bar, and all else is at 0 K. With the Fermi level less than 1.35 eV below the conduction-band bottom its energy is below zero, so it would form until it had pushed the Fermi level back.", "Only the nearest neighbours are listed, so longer bonds may be left out. HSE06 often makes so wide a gap too narrow, by a few tenths of an eV or, in the widest, by over 2 eV, so levels may lie further from one edge or both than is given, and one just inside the true gap may be missed. The edges' error also passes into the formation energies of charged states, and of those with a shallow or localised carrier.", "The remaining notes are on the crystal's structure and ground state.", "The crystal lies 37 meV per atom above another structure of this formula, one built by analogy with a form of BaFe₄O₇, in space group P6_3/m."]}, "run_times": {"this_property": ["Our DFT code, r²SCAN single point (24 atoms, 32 k-points): 17 s on 4 vCPUs (AMD EPYC).", "Our DFT code, HSE06 single point (24 atoms, 18 k-points): 84 s on 16 vCPUs (AMD EPYC).", "Our DFT code, r²SCAN single point with band energies (24 atoms, 64 k-points, bands at 4 k-points): 24 s on 4 vCPUs (AMD EPYC).", "Our DFT code, r²SCAN DFPT Γ-point phonons, permittivity and Born charges with their ground state (24 atoms, 32 k-points, further k-points of its own for the field's response): 2.0 min on 16 vCPUs (AMD EPYC).", "pydefect, finite-size charge corrections, 21 runs: 2 to 5 s each on 4 vCPUs (AMD EPYC), summing to 67 s.", "Our DFT code, r²SCAN single point, 5 runs (96 atoms, 1 k-point): from 62 s (charged cell) to 3.3 min (spin-polarised) on 4 vCPUs (Intel Xeon), summing to 8.8 min.", "Our DFT code, r²SCAN single point with band energies (24 atoms, 64 k-points, bands at 14 k-points): 71 s on 4 vCPUs (Intel Xeon).", "Its runs, timed or not, include those on the perfect crystal, and any on an element, but not those behind its hull of competing phases."]}}